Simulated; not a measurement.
{"formula": "NiMnN2", "space_group": "I-42d", "property": "magnetic moments under pressure", "method": {"name": "r²SCAN, from cells of slightly less and more volume with the shape and atoms relaxed, at 0 K", "program": "dft", "known_error": "In our tests of r²SCAN on three strongly magnetic metals, the net moment's fall with pressure was within 12% of the measured one in two of them, but three times too small in YFe₂, and in 29 crystals whose d ln m/d ln V was 1 or more, another meta-GGA found no magnetic order in half, and typically differed by a factor of two in the rest."}, "notes": ["The remaining notes are on the crystal's structure and ground state.", "r²SCAN can give a metal moments that are too large, or that the real one lacks, and can choose the wrong order."], "structure": {"cell": {"a": 4.342, "c": 8.691}, "sites": [["Ni", "4a", 0, 0, 0], ["Mn", "4b", 0, 0, 0.5], ["N", "8d", 0.2656, 0.25, 0.125]], "relaxed_in": "r²SCAN", "starting_structure": "a calculated one from the Alexandria database"}, "values": {"log_moment_slope_with_log_volume": 1.86, "hydrostatic_bulk_modulus_GPa": 179}, "ground_state": {"method": "r²SCAN", "program": "dft", "energy_above_hull_meV_per_atom": 139, "magnetic_order": "ferrimagnetic"}, "notes_on_the_results": {"notes": ["With 2% less and more volume (steps of 0.02 in ln V), and the shape and atoms relaxed, in the same magnetic order, the pressure changes by +3.76 and −3.41 GPa, which is a bulk modulus of 179 GPa. Each 1% of volume changes a by 0.31% and c by 0.38%.", "The integral of the spin density's size, which is 1.12 μB per atom, changes by −3.74% when squeezed and by +3.70% when stretched, so d ln m/d ln V is 1.86. The net moment changes by −0.005 and +0.010 μB per formula unit."]}, "run_times": {"this_property": ["r²SCAN relaxation in a fixed cell, 5 runs (8 atoms, 1,024 k-points, spin-polarised): from 15 s (1 step) to 33 s (3 steps) on 16 vCPUs (Intel Xeon), summing to 1.9 min."]}}